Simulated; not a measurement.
{"title": "A matched pair for the selective deposition of Ir: Ir(MeCp)(chd), with BuSH as the inhibitor, on Cu(111) and on SiO₂", "precursor": "Ir(MeCp)(chd) [(1,3-cyclohexadiene)(methylcyclopentadienyl)iridium]", "inhibitor": "BuSH [butanethiol]", "co-reactant": "H₂ [hydrogen]", "series": ["Selective deposition: each precursor, after BuSH [butanethiol], on two surfaces. The first is bare Cu(111), and the second is amorphous SiO₂ with 4.1 OH per nm²"], "method": "Plane-wave PAW DFT, on periodic slabs. Learned potentials quenched any glass and proposed the poses and paths, and r²SCAN+rVV10 refined the lowest, so it gives the structures, bond lengths and charges. The other functionals' energies are single points on those structures, with hybrids only where the slab has a gap. A lower pose or path may exist, and only a few sorts of first reaction were searched. On a layer those were up to three sorts at what is left of the surface, and one attack on the inhibitor.", "known_errors": "Such calculations failed our test of whether they predict a measured selectivity. A kinetic rule, which we fixed beforehand, turned their energies into a call of growth on one surface, on the other, or with no selectivity. It was right for 22 of 50 published cases (44%), where always saying “no selectivity” is right for 25. Of the 25 selective cases it got 6 and had 3 backwards, and it called 9 of the other 25 selective. Where all the functionals agreed it was right for 19 of 38. On 24 further cases it got 11, as does that same guess. This tests the slabs, the energies and that rule together, and says nothing of any one energy's accuracy. The simpler comparisons of rates that are given here weren't tested themselves, and neither they nor the methods' agreement should be read as a forecast of whether or where a film grows. Each surface is one small, ideal patch, which is taken to stay as it is. A rate is that of the most reactive site that was found, however scarce, so a face with few such sites can seem as reactive as one with many. Steps, grain boundaries, dirt, later reactions, the precursor's decomposition in the gas and the growth of nuclei are left out, so a ratio of first steps' rates isn't a film's selectivity. This method's transition states missed our check against measurements: r²SCAN+rVV10 put 18 of 19, mostly of small molecules on silicon and metals, lower against the gas than experiments do, and was off by 0.38 eV on average (76% of their mean size, or 3.7 decades in a rate at 250 °C), and rev-vdW-DF2 by 0.30 eV (59%). A second check judged r²SCAN+rVV10's mean errors by pass marks that we fixed beforehand. Its measurements are mostly of small molecules, and its desorptions mostly of weakly bound ones, near 200 K. The 55 free-energy barriers to desorption from metals were 22% off, mostly too high, which passes, but is no better than guessing one value for all (rev-vdW-DF2 was 30% off, mostly too low, and misses). Without Au and Ag r²SCAN+rVV10's error is 32%, which would miss. The 31 on bare oxides and graphite were 18% off, which passes (rev-vdW-DF2 was 29% off, and misses). The 20 prefactors of desorption were 1.5 decades off, mostly too high, which only just passes, but is no better than guessing one value for all. The 16 free-energy barriers to a first reaction on metals were 26% off, mostly too low, which misses (rev-vdW-DF2 was 26% off, mostly too low, and misses). The 14 free-energy barriers to a layer's decomposition on metals were 51% off, mostly too high, which misses, and is no better than guessing one value for all (rev-vdW-DF2 was 50% off, and misses). The worst was four times too high, in a perfect layer that left its fragments no free site, and 3 more layers gave no value. The 10 chances that a precursor reacts at a collision were 4.2 decades off, too high in 8, which misses, and is no better than guessing one value for all (rev-vdW-DF2 was 4.0 decades off, too high in 8, and misses). About half of those references are our estimates from the dose that saturates a face, whereas the calculation is for its best site. The 12 chances that H₂ or CH₄ reacts at a collision with a metal were 1.6 decades off, too high in 12, which passes (rev-vdW-DF2 was 1.0 decades off, too high in 10, and passes). The 43 full layers' densities were 27% off, which misses. On metals the outcome was right for 42 of 43 molecules that react on heating, and 18 of 27 that leave whole, which misses. Another 5 of its slowest cases hadn't ended. No rate was checked for a precursor of Mo, Ru or Hf, on a native oxide, or for any precursor on a layer. The SiO₂ slab isn't in its lowest form. The values here count from the slab as it was prepared, unless they say otherwise.", "definitions": "Energies are electronic ones, in eV, with no zero-point term. A binding energy, a top and a reaction energy count from the surface and the molecule apart, and are negative where they lie lower. A reaction's top is its highest saddle, or what stands in for one, and its products may lie higher still. Its barrier is that top above the whole molecule's bound state, as it's given. No barrier was searched between that state and the gas or a path's start, so the desorption barrier is taken as the binding's size. A reaction's values are those of the site where its path was followed, and its product may lie lower at another. A table of the fastest reaction's rates takes each method's own fastest at each temperature. But on a layer each reaction's way in from the gas was followed too, and gives the top where it's the harder step. A layer's loss counts from the intact layer, with any co-reactant apart. It's that of one of the better-held molecules, so a weaker one may go sooner, and the last ones later. A method that has no value for it is given r²SCAN+rVV10's in the fates. Those and the uptakes are a freshly dosed layer's, before any co-reactant. A star marks what is bound to the surface, and ·H a molecule or ligand that has taken up a hydrogen.", "rates": {"about": "Rates are by transition-state theory, from each named method's energies on r²SCAN+rVV10's structures, with a value for each temperature. The spread is the range of the methods' logarithms. rev-vdW-DF2 and optB88-vdW are close kin, so their agreement shows little. Gases are ideal, with their translation, rigid rotation, symmetry number and spin. Calculated vibrations are r²SCAN+rVV10's harmonic ones, of the whole molecule and of the surface's light atoms that it engages. A small imaginary one counts as real, and any under 50 cm⁻¹ is raised to that. Estimated vibrations come from a rule of ours, which turns a gas's rigid motions into soft vibrations and is fitted to calculated ones, so their prefactors are only typical ones. On 919 calculated states, most of them outside that fit, it misses the free energy's thermal part by 12% on average (about 13-fold in a rate at 280 °C), and by far more with bulky ligands, so it's shifted to match a like calculated state where there is one. For a bulky precursor that is bonded or reacting on an insulator's layer, that shift instead comes from fits of ours to how tightly its structure is held, made on about 4,000 calculated states. With each face left out in turn, they miss those states' thermal part by 5% on average (about threefold in a rate at 250 °C). They're less sure in the most crowded states, and at a top that is no saddle. On a conductor's layer the same fits are used, and are less sure, since they were made on insulators. They're corrected there by half of their mean miss on the clean face, for that precursor or else for others. Every site is taken to cover 0.2 nm², to match the calculated one, to ignore its neighbours and to trap each molecule that strikes it while it's empty. Desorption follows from that by detailed balance. “At once” marks a constant over kT/h, about 10¹³ s⁻¹, where this theory fails and no spread is given. A reaction's rate is how fast an unreacted site is converted for good, if that were its only reaction. A product can fall back until its by-product leaves, or until a further step uses it up, which is assumed to take a second. Only the time that a site spends unreacted is counted, so a rate can exceed that step's. A layer's group that leaves as a molecule counts as lost only once it's in the gas. An H atom that splits off an arriving molecule on a metal is assumed not to return. The rate includes the wait for a molecule, so it can't exceed the collisions, and methods that all reach that limit may still differ on the barrier. Tunnelling, other conformers and a weakly bound molecule's free gliding are left out, so the spread isn't the whole error. These are single steps on an ideal face, and not rates of growth.", "celsius": [150, 250, 350], "pressures_Pa": {"precursor": 10, "inhibitor": 100, "co-reactant": 100}}, "surfaces": {"Cu(111)": {"is": "bare Cu(111)", "work_function_eV": {"r²SCAN+rVV10": 4.93}}, "SiO₂": {"is": "amorphous SiO₂ with 4.1 OH per nm²", "note": "This is one patch of 1.5 nm² of one glass, whose sites differ from each other and from other patches'. It has strained small rings, and hollows about 5 Å deep.", "slab's_band_edges_from_the_vacuum_eV": {"r²SCAN+rVV10": {"highest_filled": -8.15, "lowest_empty": -1.93}, "HSE06-D3(BJ)": {"highest_filled": -9.09, "lowest_empty": -1.75}}}}, "precursor_on_the_clean_surfaces": {"Cu(111)": {"cell": "0.88 nm², 64 atoms before the gas, 4×4 k-points and 570 eV", "whole_molecule": {"shortest_distances_Å": {"its C to the face's Cu": 2.74}, "bader_charge_of_the_bound_molecule_e": 0.03, "binding_energy_eV": {"r²SCAN+rVV10": -0.92, "rev-vdW-DF2": -0.67, "optB88-vdW": -0.82, "spread": "0.25 eV (27%)"}, "vibrations": "calculated", "desorption": {"log10_prefactor_per_second_at_250_C": 17.2, "log10_rate_constant_per_second": {"r²SCAN+rVV10": [7.3, 9.2, 10.5], "rev-vdW-DF2": [10.3, 11.7, 12.6], "optB88-vdW": [8.5, 10.2, 11.3], "spread": [3.0, 2.5, 2.1]}}}, "fastest_reaction_by_r²SCAN+rVV10_at_250_C": {"equation": "Ir(MeCp)(chd) → Ir(chd)* + MeCp*", "doubts": ["Some of these results are doubtful; see the notes after them."], "sort": "scission of its Ir–MeCp bond", "lengths_at_its_top_Å": {"Ir–C, parting": 2.44}, "bader_charge_of_the_gas's_atoms_at_its_end_e": -0.49, "reaction_energy_eV": {"r²SCAN+rVV10": -1.58, "rev-vdW-DF2": -0.97, "optB88-vdW": -1.16, "spread": "0.61 eV (39%)"}, "vibrations": "calculated", "log10_prefactor_per_second_at_250_C": 12.7, "notes_on_the_results": {"doubts": ["Its reaction energy is that of a lower form of the product, to which no way was calculated."]}}, "other_reactions": [{"equation": "Ir(MeCp)(chd) → Ir(MeCp)* + chd*", "r²SCAN+rVV10": {"reaction_energy_eV": -1.0}, "notes_on_the_results": {"doubts": ["At 250 °C its product mostly falls back."]}}, {"equation": "Ir(MeCp)(chd) → C₁₂H₁₄Ir* + H*, by C–H scission", "doubts": ["Some of these results are doubtful; see the notes after them."], "r²SCAN+rVV10": {"reaction_energy_eV": -0.84}, "notes_on_the_results": {"doubts": ["Its reaction energy is that of a lower form of the product, to which no way was calculated."]}}]}}, "inhibitor_on_the_clean_surfaces": {"Cu(111)": {"cell": "0.88 nm², 64 atoms before the gas, 4×4 k-points and 510 eV", "whole_molecule": {"shortest_distances_Å": {"its S to the face's Cu": 2.34}, "bader_charge_of_the_bound_molecule_e": 0.05, "binding_energy_eV": {"r²SCAN+rVV10": -1.14, "rev-vdW-DF2": -0.9, "optB88-vdW": -1.0, "spread": "0.24 eV (21%)"}, "vibrations": "calculated", "desorption": {"log10_prefactor_per_second_at_250_C": 17.3, "log10_rate_constant_per_second": {"r²SCAN+rVV10": [4.6, 7.0, 8.7], "rev-vdW-DF2": [7.4, 10.6], "optB88-vdW": [6.3, 8.4, 9.9]}}}, "fastest_reaction_by_r²SCAN+rVV10_at_250_C": {"equation": "BuSH → SBu* + H*, by S–H scission", "doubts": ["Some of these results are doubtful; see the notes after them."], "sort": "scission of its S–H bond", "lengths_at_its_top_Å": {"S–H, parting": 1.67}, "bader_charge_of_the_gas's_atoms_at_its_end_e": -0.68, "vibrations": "calculated", "log10_prefactor_per_second_at_250_C": 13.1, "notes_on_the_results": {"doubts": ["Its reaction energy is that of a lower form of the product, to which no way was calculated."]}}, "other_reactions": [{"equation": "BuSH → SH* + C₄H₉*", "doubts": ["Some of these results are doubtful; see the notes after them."], "notes_on_the_results": {"doubts": ["At 250 °C its product mostly falls back.", "Its reaction energy is that of a lower form of the product, to which no way was calculated."]}}]}, "SiO₂": {"cell": "1.45 nm², 101 atoms before the gas, 1×1 k-points and 540 eV", "whole_molecule": {"shortest_distances_Å": {"its S to the face's H": 2.17}, "bader_charge_of_the_bound_molecule_e": 0.09, "binding_energy_eV": {"r²SCAN+rVV10": -0.94, "rev-vdW-DF2": -0.9, "optB88-vdW": -1.14, "HSE06-D3(BJ)": -1.03, "ωB97M-V": -0.94, "spread": "0.24 eV (26%)"}, "vibrations": "calculated", "desorption": {"log10_prefactor_per_second_at_250_C": 17.4, "log10_rate_constant_per_second": {"r²SCAN+rVV10": [7.6, 9.5, 10.8], "rev-vdW-DF2": [8.1, 9.9, 11.1], "optB88-vdW": [5.2, 7.5, 9.1], "HSE06-D3(BJ)": [6.5, 8.6, 10.0], "ωB97M-V": [7.6, 9.5, 10.8], "spread": [2.9, 2.4, 2.0]}}}, "fastest_reaction_by_r²SCAN+rVV10_at_250_C": {"equation": "OH* + BuSH → SBu* + H₂O", "sort": "condensation of its S–H with the face's O–H group", "lengths_at_its_top_Å": {"S–H, parting": 1.68, "Si–O, parting": 1.74, "H–O, forming": 1.16, "Si–S, forming": 2.47}, "desorption_barrier_of_the_by_product_eV": {"r²SCAN+rVV10": 0.2, "rev-vdW-DF2": 0.06, "optB88-vdW": 0.13, "HSE06-D3(BJ)": 0.06, "ωB97M-V": 0.17, "spread": "0.14 eV (70%)"}, "vibrations": "calculated", "log10_prefactor_per_second_at_250_C": 11.9}, "other_reactions": [{"equation": "BuSH → SBu* + H*, by S–H scission, opening one of the face's Si–O bonds", "notes_on_the_results": {"doubts": ["At 250 °C its product mostly falls back.", "A path with a saddle 0.12 eV lower was passed over, for its poorer product or its other stages."]}}]}}, "inhibitor_layers": {"Cu(111)": {"form": "a layer of C₄H₉S from BuSH, held by S–Cu bonds (BuSH → C₄H₉S* + ½ H₂)", "molecules_in_the_cell": 9, "molecules_per_nm2": 6.1, "height_Å": 7.9, "bonds_to_the_face": {"S–Cu": {"for_each_molecule": 3.0, "mean_Å": 2.31}}, "share_of_the_face_hidden_from_above": 0.97, "widest_opening_from_above_Å": 0.4, "widest_opening_with_one_missing_Å": 2.2, "energy_of_adding_the_first_eV": {"r²SCAN+rVV10": -1.59, "rev-vdW-DF2": -1.2, "optB88-vdW": -1.23, "spread": "0.39 eV (25%)"}, "loss_by_heat": {"equation": "C₄H₉S* → C₄H₉* + S*", "doubts": ["Some of these results are doubtful; see the notes after them."], "reaction_energy_eV": {"r²SCAN+rVV10": 1.39, "rev-vdW-DF2": 1.29, "optB88-vdW": 1.25, "spread": "0.14 eV (10%)"}, "vibrations": "calculated and estimated", "log10_rate_of_crossing_its_top_per_molecule_per_second": {"r²SCAN+rVV10": [-5.1, -1.6, 0.7], "rev-vdW-DF2": [-3.7, -0.5, 1.7], "optB88-vdW": [-3.4, -0.3, 1.9], "spread": [1.7, 1.3, 1.2]}, "notes_on_the_results": {"doubts": ["By r²SCAN+rVV10 at 250 °C its product mostly falls back, so its rate of crossing is an upper limit on its decomposing by this path.", "In C₄H₉S* → C₄H₉* + S* nothing was followed to the gas. Its products lie where the path ended, which may be far above their lowest places. So the molecule may decompose nearly as fast as it crosses that top."]}}, "loss_by_H₂": {"equation": "C₄H₉S* + H₂ → BuSH + H*", "reaction_energy_with_the_by_product_in_the_gas_eV": {"r²SCAN+rVV10": 1.69, "rev-vdW-DF2": 1.47, "optB88-vdW": 1.7, "spread": "0.23 eV (14%)"}, "the_same_with_the_product_settled_to_a_lower_form_which_the_rates_do_not_use_eV": {"r²SCAN+rVV10": 1.4, "rev-vdW-DF2": 1.22, "optB88-vdW": 1.45, "spread": "0.23 eV (16%)"}, "vibrations": "calculated", "notes_on_the_results": {"doubts": ["This is of H₂'s binding. No bound state of the whole molecule was found."]}}}, "SiO₂": {"form": "a layer of C₄H₉S from BuSH, held by S–Si bonds, in place of some of the face's OH (BuSH + OH* → C₄H₉S* + H₂O)", "molecules_in_the_cell": 5, "molecules_per_nm2": 3.4, "height_Å": 3.5, "bonds_to_the_face": {"S–Si": {"for_each_molecule": 1.0, "mean_Å": 2.11}}, "share_of_the_face_hidden_from_above": 0.94, "widest_opening_from_above_Å": 1.6, "widest_opening_with_one_missing_Å": 2.4, "face's_protons_left_in_the_cell": {"O–H": 1}, "energy_of_adding_the_first_eV": {"r²SCAN+rVV10": 0.24, "rev-vdW-DF2": 0.19, "optB88-vdW": 0.06, "HSE06-D3(BJ)": 0.06, "ωB97M-V": 0.2, "spread": "0.18 eV (75%)"}, "notes_on_the_results": {"doubts": ["By r²SCAN+rVV10 this form wouldn't be taken up in 100 s at 100 Pa and then stay for a second, between 100 and 300 °C, so the layer may not form.", "At 200 °C, with the inhibitor at 100 Pa and what it gives off at 0.1 Pa, this layer's free energy is about 1.7 eV a cell above that of the clean face, by r²SCAN+rVV10 and a lone molecule's thermal terms. So it would fill only with more of the inhibitor, or less of that gas."]}}}, "precursor_on_a_full_layer": {"Cu(111)": {"note": "These take the layer as given, though r²SCAN+rVV10 doesn't show it to stay at 350 °C.", "not_searched": ["The clean face's reaction Ir(MeCp)(chd) → Ir(MeCp)* + chd* wasn't searched here."], "whole_molecule": {"shortest_distances_Å": {"its H to an inhibitor's H": 2.23}, "bader_charge_of_the_bound_molecule_e": 0.0, "binding_energy_eV": {"r²SCAN+rVV10": -0.45, "rev-vdW-DF2": -0.43, "optB88-vdW": -0.66, "spread": "0.23 eV (51%)"}, "vibrations": "estimated", "desorption": {"log10_rate_constant_per_second": {"r²SCAN+rVV10": ["at once", "at once", "at once"], "rev-vdW-DF2": ["at once", "at once", "at once"], "optB88-vdW": [11.8, 13.0, "at once"]}}}}, "SiO₂": "It wasn't calculated, since this layer isn't shown to stay at any of these temperatures, by any of the methods."}, "precursor_on_a_layer_with_one_molecule_missing": {"SiO₂": "It wasn't calculated, since this layer isn't shown to stay at any of these temperatures, by any of the methods."}, "comparison": {"about": "These are calculated steps on ideal slabs, and no forecast of whether or where a film grows, even where the methods agree. A rule that we built on such steps called 22 of 50 published cases of selective deposition rightly (44%), where always saying “no selectivity” gets 25. What follows comes from the same states as the rates above. The precursor's uptake is how often an empty site gains it for at least a second. Where the bound molecule stays that long, every collision is assumed to count, less any that a calculated saddle before that state turns back. Otherwise it's the collisions times the chance of its likeliest reaction that leaves its central atom there. It has a range where a product can fall back or carry that atom off, or where the whole molecule, if it ignored its neighbours, would fill most sites but leaves within a second, as the further step that uses that state up takes a second or no time. Where r²SCAN+rVV10 has a by-product leave within that second, its calculated exit is the further step, and gives no range. By our own criterion the inhibitor stays where a lone molecule takes the layer's form within 100 s at 100 Pa, and then can't return to the gas within a second. A form that loses an H to a metal, or an acidic one to a bare metallic nitride's N or a metal's adsorbed O (whose hop to the metal is assumed), stays instead unless it's over 0.2 eV uphill in free energy, with that H adsorbed or gone as H₂ at 0.1 Pa, and always where we lack the H's energy. The layer is then taken to be complete, unless heat removes one of its molecules, or takes one over the top of a scission on a metal (other than a β hydrogen's), within a second, which may only thin it, and the precursor then has no rate. Nor has it where a form that wouldn't last crosses such a top, or loses one of two fragments other than H, sooner than it returns to the gas. Otherwise, where no form stays the surface is taken to be clean, though a few molecules may still break there, and where only another form does, whose layer wasn't calculated, the precursor has no rate. A layer is full by our own cut-off on what a further molecule gains, and a missing molecule's site is as it was before the inhibitor came. Further bonds, cross-links and reactions of a molecule's leftover ligands are left out, and only a few sorts of loss were searched. A form that has given off a by-product is assumed not to return, though on a hydroxylated oxide it might, by taking a neighbouring OH's proton.", "the_inhibitor's_fate": {"Cu(111)": {"r²SCAN+rVV10": ["stays", "stays", "may decompose"], "rev-vdW-DF2": ["stays", "stays", "may decompose"], "optB88-vdW": ["stays", "stays", "thins or decomposes"]}, "SiO₂": {"r²SCAN+rVV10": ["reacts too slowly to stay", "reacts too slowly to stay", "reacts too slowly to stay"], "rev-vdW-DF2": ["reacts too slowly to stay", "reacts too slowly to stay", "reacts too slowly to stay"], "optB88-vdW": ["reacts too slowly to stay", "reacts too slowly to stay", "reacts too slowly to stay"], "HSE06-D3(BJ)": ["reacts too slowly to stay", "reacts too slowly to stay", "reacts too slowly to stay"], "ωB97M-V": ["reacts too slowly to stay", "reacts too slowly to stay", "reacts too slowly to stay"]}}, "log10_of_the_precursor's_uptake_on_Cu(111)_over_that_on_SiO₂": {"without the inhibitor": {"rev-vdW-DF2": ["-3.1 to -0.4", "-3.1 to 0.8", "-2.4 to -0.1"], "optB88-vdW": ["-5.4 to -2.5", "-4.3 to -0.7", "-4.4 to -0.7"]}}, "at_250_C": {"the inhibitor": "By r²SCAN+rVV10, on Cu(111) the inhibitor stays, and on SiO₂ it reacts too slowly to stay. On Cu(111) heat breaks up a better-held molecule of the layer in very roughly 10^2 s (C₄H₉S* → C₄H₉* + S*, +1.4 eV), though its fragments lie so high, where its path ended, that they would nearly always rejoin. What that leaves can differ from the calculated gap.", "without the inhibitor": "By r²SCAN+rVV10, on Cu(111) the precursor is taken up by reacting (Ir(MeCp)(chd) → Ir(chd)* + MeCp*), at about 10^0 s⁻¹. On SiO₂ the precursor is taken up by reacting (O–H* + Ir(MeCp)(chd) → O–Ir(MeCp)(chd·H)* (one of its paths)), at about 10^-5 s⁻¹, or at about 10^-1 s⁻¹ if the product of another path (O–H* + Ir(MeCp)(chd) → O–Ir(MeCp)(chd·H)* (one of its paths)), which can fall back, is used up at once. Its calculated uptake is left undecided between the two by all 3 methods."}}}